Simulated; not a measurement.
{"formula": "Tl3Mn2PdCl9", "space_group": "P-3m1", "property": "orbital make-up of the electronic states", "method": {"name": "r²SCAN+U+rVV10 (U = 1.7 eV on Mn), with Löwdin's projections of the states", "program": "our DFT code", "known_error": "In our tests on eleven compounds of Cr to Ni, VASP's U, which acts on other orbitals than our DFT code's, gave the d states 1 to 9 points more of the valence edge, in one made the lowest empty state another band's, and moved the d states' centre up by up to 0.4 eV and the anion's p down by up to 0.6 in the five where those were compared, while another choice of orbitals often changes a share by 10 to 60% of itself."}, "notes": ["Our DFT code projects the states on free atoms' orbitals, made orthogonal by Löwdin's method, and our own script averages over energy, so counts and shares are approximate.", "A shell's centre is the mean energy of the middle 80% of its filled states, over all its element's atoms, and its marks are the means around their 10% and 90% points. Its count includes its share of the bonds, so a formally empty shell has one too.", "Energies are from the valence-band top, and states are counted down to −12 eV, or −17 for Tl 6s, Tl 6p and Cl 3p. A shell may have gaps between its marks, so its centre is a mean and needn't be a level. Weight in a distant band can pull a mark far out, and the centre too.", "The U lowers the filled states of the shell that it acts on and raises the empty ones, so these figures depend on its size.", "The shares of the highest filled and the lowest empty state are means over any states that are degenerate with them. Those within 0.3 eV can differ, since a flatter band nearby can outweigh that state.", "The rest of the states lies in shells that aren't named, such as most elements' outer s, or in no orbital, as between the atoms. Most metals' empty p shells aren't projected on, so their neighbours' counts and shares take in part of that weight.", "These states are calculated without spin–orbit coupling, which would split Tl 6p.", "The remaining notes are on the crystal's structure and ground state.", "r²SCAN+U+rVV10 can choose the wrong magnetic order, or give one to a crystal that really has none."], "caution": "The crystal's structure or ground state is in some doubt; see the notes after the results.", "structure": {"cell": {"a": 7.022, "c": 8.599}, "sites": [["Tl", "1a", 0, 0, 0], ["Tl", "2d", "1/3", "2/3", 0.3392], ["Mn", "2d", "1/3", "2/3", 0.8327], ["Pd", "1b", 0, 0, 0.5], ["Cl", "3e", 0.5, 0, 0], ["Cl", "6i", 0.1675, 0.8325, 0.6677]], "relaxed_in": "r²SCAN+U+rVV10 (U = 1.7 eV on Mn)", "starting_structure": "a calculated one from the Alexandria database"}, "values": {"filled_shells": {"Tl 6s": {"electrons_per_atom": 2.0, "centre_eV": -3.38, "lower_mark_eV": -4.8, "upper_mark_eV": -1.1}, "Tl 6p": {"electrons_per_atom": 0.7, "centre_eV": null, "lower_mark_eV": null, "upper_mark_eV": -1.3}, "Mn 3d": {"electrons_per_atom": 5.2, "centre_eV": -2.9, "lower_mark_eV": -4.5, "upper_mark_eV": -0.8}, "Pd 4d": {"electrons_per_atom": 8.7, "centre_eV": -1.92, "lower_mark_eV": -4.5, "upper_mark_eV": -0.3}, "Cl 3p": {"electrons_per_atom": 5.5, "centre_eV": -2.38, "lower_mark_eV": -4.5, "upper_mark_eV": -0.9}}, "shares_within_0.3_eV_of_the_valence_band_top_percent": {"Cl 3p": 49, "Pd 4d": 39, "Mn 3d": 6, "the rest": 5}, "shares_within_0.3_eV_of_the_conduction_band_bottom_percent": {"Pd 4d": 58, "Cl 3p": 27, "Mn 3d": 3, "the rest": 12}, "shares_of_the_highest_filled_state_percent": {"Cl 3p": 50, "Pd 4d": 40, "Mn 3d": 5, "the rest": 4}, "shares_of_the_lowest_empty_state_percent": {"Pd 4d": 63, "Cl 3p": 22, "Mn 3d": 1, "the rest": 14}}, "ground_state": {"method": "r²SCAN+U+rVV10", "program": "our DFT code", "energy_above_hull_meV_per_atom": 27, "magnetic_order": "antiferromagnetic"}, "notes_on_the_results": {"notes": ["Part of Tl 6p lies far down, among the s bands, which pull its lower mark down to −14.9 eV, and can pull its centre too, which comes out at −5.08 eV, so neither is given as a value.", "The remaining notes are on the crystal's structure and ground state.", "The crystal has moments on Pd, which has no U, and in our tests on such compounds the gap in r²SCAN+U+rVV10 was typically a third of HSE06's."]}, "run_times": {"this_property": ["Our DFT code, r²SCAN+U+rVV10 single point with density of states (30 atoms, 48 k-points, 324-point k-mesh for the density of states, spin-polarised): 1.7 min on 16 vCPUs (Intel Xeon)."]}}